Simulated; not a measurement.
{"material": "amorphous In₇₅Sn₂₅ oxide", "family": "amorphous oxide semiconductors", "design": {"base": "In", "second": "Sn", "second_percent": 25, "third": null, "third_percent": 0, "fourth": null, "fourth_percent": 0}, "nominal_atomic_percent": {"In": 28.57, "O": 61.9, "Sn": 9.52}, "method": "One cell of this glass, which learned potentials quenched from the melt and DFT then relaxed. One cell's values scatter about the glass's. Springs kept the hot anions from pairing. So fast a quench leaves more disorder than a real glass has, and the composition may really crystallise or unmix. VASP then calculated the cells in r²SCAN+rVV10 at one k-point, without spin. A cell counts as relaxed if no force is over 0.15 eV/Å. A learned potential proposes how the ions follow a strain or a field, and directions in which it slides are pinned. That can leave one cell's modulus a fifth too high. The moduli are Voigt's averages, an upper bound. Neighbours are counted within 1.32 times the cation's usual distance to its three nearest anions, and their means are over the cations. The mean bond length averages each kind of bond's median. The formation energy is from the elements' crystals and molecules, whose runs had their own cutoff and k-meshes, with no correction. The electrons' responses are plain r²SCAN's. ε∞ is from our DFT code, by perturbation theory on a 3×3×3 mesh, with the cells as VASP had relaxed them. The ions' part of κ is VASP's, with Born charges from a finite field at one k-point. The spectrum is VASP's, of independent electrons on a 3×3×3 mesh, with the empty bands raised by HSE06's shift. Tauc's line is fitted where α is 30,000 to 200,000 per cm, and no gap is given where it ends well below the cells' lowest transitions. The index is at 633 nm, from our DFT code's ε∞, with that spectrum's dispersion.", "check_against_measurements": {"summary": "Against measurements on dense films and bulk glasses of oxides and oxynitrides, this method's mean error, and its root-mean-square error in a change, were: density 1% low and 5% (45 cases); Young's modulus 18% low and 21% (29 cases); index 1% high and 3% (34 cases); dielectric constant κ 3% low and 37% (76 cases); Tauc gap 13% low and 23% (31 cases, and 1 with no value). Over amorphous materials of all sorts, they were 1% high and 2% for 50 bond lengths, and 1% high and 13% for 53 coordination numbers. No formation energy or thermal conductivity was compared. Those cases had ε∞ from VASP's finite field at one k-point, so the index and κ with our DFT code's ε∞ haven't been compared with measurements.", "properties": {"density": {"bar": "met", "least_change_taken_as_resolved": "12%"}, "Young's modulus": {"bar": "missed, with an error in a change of 21% (23% among films), against a bar of 11% and 64% for predicting no change", "least_change_taken_as_resolved": "26%"}, "refractive index": {"bar": "missed, with an error in a change of 4.1% among films, against a bar of 3.5% and 19% for predicting no change", "least_change_taken_as_resolved": "7%"}, "dielectric constant κ": {"bar": "missed, with an error in a change of 37% (45% among films), against a bar of 15% and 90% for predicting no change", "least_change_taken_as_resolved": "57%"}, "mean bond length": {"bar": "missed, with an error in a change of 2.7% among films, against a bar of 2% and 22% for predicting no change", "least_change_taken_as_resolved": "4%"}, "mean coordination number": {"bar": "missed, with an error in a change of 13% (15% among films), against a bar of 10% and 69% for predicting no change", "least_change_taken_as_resolved": "17%"}}}, "atoms_in_the_cell": {"In": 28, "O": 62, "Sn": 10}, "density_g_per_cm3": 6.846, "youngs_modulus_gpa": 113.725, "mean_coordination": 5.763, "mean_bond_length_angstrom": 2.134, "formation_energy_ev_per_atom": -1.761, "static_dielectric_constant": 17.162, "refractive_index": 2.209, "bulk_modulus_gpa": 106.488, "shear_modulus_gpa": 43.012, "electronic_dielectric_constant": 4.556, "hse06_gap_between_levels_at_gamma_ev": 1.843, "failures": [], "structure_from_the_learned_potential": {"cubic_cell_side_angstrom": 10.964, "positions_angstrom": {"In": [[2.344, 10.492, 6.92], [7.207, 1.508, 10.37], [3.327, 1.27, 10.628], [10.75, 0.457, 5.058], [1.006, 10.498, 2.24], [10.747, 3.106, 7.182], [8.653, 10.652, 2.306], [0.151, 8.244, 4.318], [1.111, 6.982, 7.507], [9.286, 5.6, 9.066], [2.561, 2.321, 4.856], [5.403, 10.804, 5.253], [7.052, 7.144, 3.125], [3.184, 4.527, 7.812], [7.952, 2.377, 4.999], [5.212, 9.621, 9.135], [4.837, 1.658, 7.863], [10.677, 2.594, 2.751], [9.59, 5.425, 4.34], [10.761, 1.52, 10.603], [3.158, 7.273, 0.149], [2.735, 4.112, 2.101], [8.213, 4.33, 0.995], [1.899, 5.458, 5.002], [5.174, 4.132, 10.282], [9.145, 9.423, 9.703], [10.091, 7.337, 0.993], [4.469, 7.342, 7.133]], "O": [[10.0, 5.295, 0.241], [4.41, 7.977, 1.859], [7.67, 10.799, 9.11], [9.396, 9.284, 0.821], [0.958, 3.128, 1.039], [2.875, 7.371, 5.561], [8.716, 7.439, 9.897], [1.694, 0.191, 0.382], [9.115, 3.99, 2.818], [7.027, 9.541, 5.814], [6.337, 2.838, 8.869], [2.555, 0.33, 8.839], [1.048, 9.838, 5.48], [1.307, 8.924, 8.035], [10.237, 9.885, 3.504], [2.99, 6.546, 8.368], [6.882, 0.467, 1.302], [3.658, 3.001, 9.087], [10.711, 10.73, 9.454], [8.925, 2.536, 10.868], [7.297, 5.112, 9.898], [4.349, 9.544, 7.133], [8.951, 8.946, 7.458], [4.959, 6.153, 10.753], [8.17, 6.002, 7.27], [3.46, 5.84, 3.471], [10.567, 6.702, 2.929], [9.679, 3.67, 5.407], [0.338, 5.931, 9.102], [6.599, 3.799, 5.765], [0.171, 6.627, 5.614], [1.37, 3.875, 3.744], [6.293, 1.349, 3.902], [1.085, 1.701, 6.283], [8.436, 7.163, 4.713], [3.611, 4.189, 5.737], [3.789, 1.062, 6.078], [6.246, 7.874, 8.345], [0.57, 2.995, 9.27], [6.444, 3.151, 0.855], [6.225, 8.944, 10.911], [1.281, 1.193, 3.542], [6.385, 5.199, 3.164], [6.507, 1.04, 6.676], [9.194, 1.293, 3.783], [1.309, 4.654, 6.906], [3.479, 9.071, 10.185], [8.955, 3.704, 8.16], [1.777, 8.65, 2.952], [1.052, 8.136, 0.108], [4.513, 9.666, 3.819], [5.181, 0.664, 9.73], [5.239, 5.167, 7.919], [10.353, 0.817, 1.547], [7.065, 9.178, 2.806], [3.945, 2.942, 0.79], [7.784, 6.536, 1.25], [4.273, 0.393, 1.586], [4.208, 3.128, 3.439], [2.314, 5.406, 0.48], [5.726, 6.796, 5.481], [9.29, 1.123, 6.489]], "Sn": [[5.164, 4.823, 4.62], [7.546, 7.698, 6.487], [3.487, 7.957, 3.684], [7.057, 4.332, 7.684], [5.425, 1.981, 2.188], [5.488, 9.747, 1.719], [0.768, 4.535, 10.542], [6.762, 7.033, 10.448], [1.538, 9.728, 9.846], [8.034, 10.737, 7.134]]}}, "structure_relaxed_by_dft": {"cubic_cell_side_angstrom": 10.937, "positions_angstrom": {"In": [[2.335, 10.48, 6.894], [7.193, 1.509, 10.341], [3.315, 1.281, 10.608], [10.723, 0.438, 5.047], [1.0, 10.456, 2.228], [10.717, 3.079, 7.165], [8.62, 10.625, 2.309], [0.142, 8.206, 4.305], [1.112, 6.983, 7.481], [9.271, 5.585, 9.03], [2.558, 2.306, 4.84], [5.391, 10.777, 5.244], [7.004, 7.122, 3.12], [3.162, 4.529, 7.804], [7.928, 2.365, 4.993], [5.203, 9.614, 9.108], [4.816, 1.67, 7.844], [10.641, 2.58, 2.75], [9.565, 5.398, 4.332], [10.736, 1.522, 10.583], [3.147, 7.26, 0.146], [2.72, 4.102, 2.096], [8.193, 4.325, 0.991], [1.879, 5.429, 4.993], [5.158, 4.13, 10.274], [9.136, 9.402, 9.683], [10.062, 7.316, 0.998], [4.47, 7.317, 7.12]], "O": [[9.981, 5.278, 0.239], [4.412, 7.941, 1.866], [7.649, 10.767, 9.091], [9.352, 9.257, 0.826], [0.959, 3.119, 1.038], [2.856, 7.337, 5.566], [8.706, 7.419, 9.861], [1.685, 0.203, 0.38], [9.077, 3.969, 2.817], [7.024, 9.527, 5.785], [6.314, 2.842, 8.844], [2.576, 0.341, 8.812], [1.038, 9.786, 5.472], [1.315, 8.917, 8.019], [10.202, 9.838, 3.49], [2.98, 6.548, 8.375], [6.858, 0.469, 1.298], [3.639, 3.012, 9.077], [10.691, 10.715, 9.42], [8.907, 2.54, 10.838], [7.272, 5.104, 9.86], [4.345, 9.521, 7.104], [8.95, 8.926, 7.433], [4.947, 6.153, 10.719], [8.153, 5.987, 7.23], [3.443, 5.816, 3.461], [10.56, 6.654, 2.917], [9.662, 3.642, 5.39], [0.35, 5.926, 9.078], [6.579, 3.791, 5.745], [0.15, 6.598, 5.61], [1.353, 3.851, 3.734], [6.278, 1.343, 3.897], [1.092, 1.674, 6.273], [8.423, 7.149, 4.685], [3.594, 4.163, 5.73], [3.786, 1.063, 6.061], [6.248, 7.862, 8.317], [0.583, 2.98, 9.237], [6.433, 3.147, 0.857], [6.211, 8.93, 10.884], [1.286, 1.173, 3.531], [6.365, 5.163, 3.142], [6.5, 1.045, 6.668], [9.163, 1.275, 3.786], [1.294, 4.633, 6.892], [3.483, 9.067, 10.179], [8.933, 3.689, 8.132], [1.776, 8.612, 2.944], [1.049, 8.134, 0.118], [4.482, 9.647, 3.815], [5.172, 0.679, 9.711], [5.219, 5.18, 7.86], [10.317, 0.808, 1.543], [7.035, 9.157, 2.815], [3.936, 2.943, 0.796], [7.765, 6.525, 1.248], [4.249, 0.393, 1.585], [4.195, 3.11, 3.437], [2.321, 5.39, 0.467], [5.7, 6.798, 5.417], [9.283, 1.125, 6.489]], "Sn": [[5.145, 4.799, 4.604], [7.542, 7.689, 6.457], [3.482, 7.929, 3.69], [7.036, 4.327, 7.663], [5.415, 1.975, 2.185], [5.467, 9.723, 1.716], [0.771, 4.522, 10.507], [6.755, 7.029, 10.416], [1.544, 9.716, 9.824], [8.022, 10.713, 7.121]]}}, "run_times": ["r²SCAN response to a field in our DFT code, 4 runs (97 to 100 atoms): 30 to 36 s each on one H100."]}